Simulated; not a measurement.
{"formula": "Ag2HgGeS4", "space_group": "Pc", "property": "point defect", "of": {"defect": "Hg on Ag's site", "site": ["Ag", "2a", 0.2283, 0.317, 0.7537]}, "method": {"name": "r²SCAN supercell at one k-point, searched from several starting structures in PBEsol, corrected for its size, and set against HSE06's band edges", "program": "VASP 6.6.1, with our DFT code for the band edges and the permittivity, and pydefect 0.10.1 for the correction", "known_error": "This sort of defect wasn't checked systematically, but donors' levels deeper than 0.1 eV were 0.4 eV from measured ones on average, and anion vacancies' 0.6 eV; formation energies were 0.5 eV off for Schottky and Frenkel pairs, nearly all in halides, and a like calculation of neutral oxygen vacancies was 0.8 eV off."}, "notes": ["Only the nearest neighbours are listed, so longer bonds may be left out.", "The remaining notes are on the crystal's structure and ground state.", "r²SCAN puts Cu's and Ag's filled d levels too high, so such a compound's gap is typically 0.6 to 1.1 eV too narrow, and can close."], "structure": {"cell": {"a": 6.661, "b": 6.928, "c": 10.405, "beta": 129.46}, "sites": [["Ag", "2a", 0, 0.1512, 0], ["Ag", "2a", 0.2283, 0.317, 0.7537], ["Hg", "2a", 0.7211, 0.3116, 0.2383], ["Ge", "2a", 0.491, 0.1822, 0.4975], ["S", "2a", 0.1596, 0.1835, 0.5001], ["S", "2a", 0.3676, 0.3322, 0.267], ["S", "2a", 0.6081, 0.1179, 0.9922], ["S", "2a", 0.8278, 0.3295, 0.7285]], "relaxed_in": "r²SCAN", "starting_structure": "a calculated one from the Materials Project"}, "values": {"host_band_gap_eV": 1.54, "stable_charges": [1, 0], "transition_levels": [{"charges": "+1/0", "above_valence_band_eV": 1.52, "below_conduction_band_eV": 0.01, "kind": "shallow donor"}], "formation_energy_with_fermi_level_at_valence_band_top_eV": {"+1": -0.83, "0": 0.69, "-1": 2.55}, "formation_energy_with_fermi_level_in_mid_gap_eV": -0.06, "growth_for_these_energies": {"favours_the_defect": "most", "chemical_potentials_from_elements_at_0_K_eV": {"Hg": 0.0, "Ag": -0.11}, "in_equilibrium_with": ["elemental Hg", "solid HgS from the Materials Project", "solid GeS₂ from the Materials Project"]}, "opposite_growth": {"chemical_potentials_from_elements_at_0_K_eV": {"Hg": -0.62, "Ag": -0.28}, "in_equilibrium_with": ["elemental S", "solid Ag₁₀Ge₃S₁₁ (structure by analogy)", "solid Ag₂GeS₃ from the Materials Project"], "adds_to_formation_energy_eV": 0.45}}, "ground_state": {"method": "r²SCAN", "program": "our DFT code", "energy_above_hull_meV_per_atom": 0, "magnetic_order": "none"}, "notes_on_the_results": {"notes": ["Charges from +1 to −1 were calculated, in a supercell of 48 atoms whose images lie 9.6 Å apart. There, at one mean-value k-point, away from Γ, VASP relaxed ten defect structures with PBEsol, and then, with r²SCAN, the best at each charge that the defect held. A relaxation stops, often at its first step in the second functional, once it is predicted to gain under 4 meV more in the first or 8 meV in the second, and that gain is counted. One that runs out of steps may have up to 50 meV left. The size correction (after Kumagai and Oba) uses a static permittivity of 12.0 to 13.4 by axis. Of two sites it is on the one that is lowest at a charge of +1, by 0.02 eV in PBEsol. Its other charges were started only there, and on another site its levels may differ.", "Aligned by the mean electrostatic potential, HSE06's valence-band top lies 0.44 eV below r²SCAN's, and its conduction-band bottom 0.23 eV above r²SCAN's, whose gap is 0.86 eV with the supercell's settings. These values leave out spin–orbit coupling, which narrows the ground state's gap by 0.02 eV. Unless it is said below, a deep level stays put while those edges move, so its depth changes by that edge's shift.", "The level (+1/0) is shallow: no deeper state of its electron was found by a search that began in PBEsol, and a hydrogen-like model with a calculated band mass of 0.15 free-electron masses binds it by roughly 0.013 eV. No negative state was found to be stable in the gap (though the crossing (+1/−1) lies only 0.15 eV inside the conduction band).", "At a charge of +1, it has 4 S at 2.53 to 2.62 Å, where Ag had 4 S at 2.51 to 2.57 Å.", "At a charge of −1 it or the atoms near it can rearrange, but the best such structure that was found misses being stable by 0.32 eV where it comes nearest: it has 3 S at 2.60 to 2.94 Å, 1 Hg at 2.68 Å and 1 Ag at 3.11 Å, where Ag had 4 S at 2.51 to 2.57 Å (of which 1 S is now 3.52 Å away), and lies 1.4 Å off the site.", "At a charge of −1 the extra electrons spread widely from each of the search's usual starting structures that settled in PBEsol, whose conduction band lies too low. So four distorted starting structures were relaxed again at a k-point where that band lies 0.45 eV higher. The lowest structure that kept those electrons localised was relaxed in r²SCAN at the usual k-point, and kept them there too.", "With the Fermi level less than 0.83 eV above the valence-band top its energy is below zero, so it would form until it had pushed the Fermi level back."]}, "run_times": {"this_property": ["Our DFT code, HSE06 single point with band energies (16 atoms, 54 k-points, bands at 1 k-point): 2.2 min on 32 vCPUs (AMD EPYC).", "Our DFT code, r²SCAN single point with band energies (16 atoms, 54 k-points, bands at 4 k-points): 20 s on 4 vCPUs (AMD EPYC 9R45).", "Our DFT code, r²SCAN DFPT Γ-point phonons, permittivity and Born charges with their ground state (16 atoms, 72 k-points, 294-point k-mesh for the density and further k-points of its own for the field's response): 9.4 min on 16 vCPUs (Intel Xeon).", "pydefect, finite-size charge corrections, 11 runs: 2 s each on 4 vCPUs (AMD EPYC), summing to 22 s.", "Its runs, timed or not, include those on the perfect crystal, and any on an element, but not those behind its hull of competing phases."]}}